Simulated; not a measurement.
{"material": "amorphous As₂₄Sn₁₅Ge₇Te₅₄", "family": "selector and phase-change alloys", "design": {"base": "Te", "second": "Ge", "second_percent": 7, "third": "Sn", "third_percent": 15, "fourth": "As", "fourth_percent": 24}, "nominal_atomic_percent": {"As": 24.0, "Ge": 7.0, "Sn": 15.0, "Te": 54.0}, "method": "A learned potential (a NEP) cooled 6 melts of about 100 atoms (starting temperature 1200 K) at 0.7 K/ps, under 0.3 GPa, and another, PET-MAD, annealed them. r²SCAN+rVV10 then relaxed each glass's atoms and volume at 0 K. The melts were cooled under a load, which was chosen to bring six trial glasses near their measured densities. So fast a quench leaves more disorder than a real glass has, and the composition may really crystallise or unmix. The cells were relaxed in r²SCAN+rVV10 at one k-point, without spin, first by VASP and then more tightly by our DFT code, which moved a cell's atoms by up to 0.60 Å. The density, the neighbours, the spectrum and HSE06's levels are our DFT code's, of the cells as it left them. The moduli, the formation energy and any dielectric constant are VASP's, of the cells as VASP had left them. A cell counts as relaxed if no force is over 0.15 eV/Å. A learned potential proposes how the ions follow a strain or a field, and directions in which it slides are pinned. That can leave one cell's modulus a fifth too high. The moduli are Voigt's averages, an upper bound. Neighbours are counted within 0.4 Å of the sum of their covalent radii but not across four-membered rings, and their means are over the atoms. The mean bond length averages each kind of bond's median. The formation energy is from the elements' crystals and molecules, whose runs had their own cutoff and k-meshes, with no correction. The electrons' responses are plain r²SCAN's. The spectrum is our DFT code's, of independent electrons on a 2×2×2 mesh, with the empty bands raised by HSE06's shift. Tauc's line is fitted where α is 100,000 to 400,000 per cm. The index is at 1550 nm, from that spectrum alone. The index leaves out the defects' absorption, below the Tauc gap or under 0.25 eV in r²SCAN. A nearly gapless cell's index can be a fifth from the others'. In plain r²SCAN the mean gap of the cells is 0.37 eV at Γ, but 0.16 eV on the spectrum's mesh, so a gap at Γ can overstate a cell's band gap.", "check_against_measurements": {"summary": "Against measurements on chalcogenide films and glasses, this method's mean error, and its root-mean-square error in a change, were: density 3% low and 4% (32 cases, and 1 with no value); Young's modulus 14% low and 20% (32 cases); index 7% high and 11% (18 cases); dielectric constant κ 4% high and 24% (8 cases, and 2 with no value); Tauc gap 22% low and 29% (27 cases). Over amorphous materials of all sorts, they were 1% high and 2% for 50 bond lengths, and 1% high and 13% for 53 coordination numbers. Between like materials the Tauc gap did no better than predicting no change. There were too few cases to judge dielectric constant κ. No formation energy or thermal conductivity was compared. The check didn't have our DFT code's relaxation, spectra and levels, so the errors with those are untested.", "properties": {"density": {"bar": "met", "least_change_taken_as_resolved": "10%"}, "Young's modulus": {"bar": "missed, with an error in a change of 20%, against a bar of 13% and 44% for predicting no change", "least_change_taken_as_resolved": "22%"}, "refractive index": {"bar": "missed, with an error in a change of 11%, against a bar of 3.5% and 22% for predicting no change", "least_change_taken_as_resolved": "13%"}, "mean bond length": {"bar": "missed, with an error in a change of 2.7% among films, against a bar of 2% and 22% for predicting no change", "least_change_taken_as_resolved": "4%"}, "mean coordination number": {"bar": "missed, with an error in a change of 13% (15% among films), against a bar of 10% and 69% for predicting no change", "least_change_taken_as_resolved": "17%"}}, "failed": {"Tauc gap, between like materials": "an error in a change of 29%, against a bar of 9% and 24% for predicting no change"}}, "density_g_per_cm3": {"mean": 5.655, "standard_error": 0.028, "cells": 6}, "youngs_modulus_gpa": null, "refractive_index": {"mean": 4.722, "standard_error": 0.107, "cells": 6}, "tauc_gap_ev": {"mean": 0.444, "standard_error": 0.039, "cells": 6}, "mean_coordination": {"mean": 2.737, "standard_error": 0.006, "cells": 6}, "mean_bond_length_angstrom": {"mean": 2.762, "standard_error": 0.002, "cells": 6}, "formation_energy_ev_per_atom": {"mean": 0.012, "standard_error": 0.002, "cells": 6}, "reuss_lower_bound_on_youngs_modulus_gpa": null, "neighbours": {"As": {"As": {"number": 1.236, "median_distance_angstrom": 2.499}, "Ge": {"number": 0.125, "median_distance_angstrom": 2.494}, "Sn": {"number": 0.132, "median_distance_angstrom": 2.806}, "Te": {"number": 1.556, "median_distance_angstrom": 2.648}}, "Ge": {"As": {"number": 0.429, "median_distance_angstrom": 2.494}, "Ge": {"number": 0.143, "median_distance_angstrom": 2.471}, "Sn": {"number": 0.024, "median_distance_angstrom": 2.884}, "Te": {"number": 3.19, "median_distance_angstrom": 2.638}}, "Sn": {"As": {"number": 0.211, "median_distance_angstrom": 2.806}, "Te": {"number": 3.033, "median_distance_angstrom": 2.994}}, "Te": {"As": {"number": 0.691, "median_distance_angstrom": 2.648}, "Ge": {"number": 0.414, "median_distance_angstrom": 2.638}, "Sn": {"number": 0.843, "median_distance_angstrom": 2.994}, "Te": {"number": 0.37, "median_distance_angstrom": 2.885}}}, "spectrum": {"note": "Near and below the gap it includes the defect states that so fast a quench leaves. There one cell's transition can dominate, and so coarse a mesh can exaggerate it. Points that those lowest transitions dominate are left out.", "photon_energy_ev": [0.9, 1.4, 1.9, 2.4, 2.9, 3.4], "epsilon_2": [9.203, 12.718, 15.894, 17.31, 17.224, 15.987]}, "each_cells_hse06_gap_between_levels_at_gamma_ev": [0.59, 0.633, 0.498, 0.449, 0.54, 0.546], "hse06_shift_of_the_spectrum_ev": 0.249, "each_cells_refractive_index": [5.016, 4.897, 4.522, 4.309, 4.821, 4.804], "notes_on_the_results": {"why_null": "Values of youngs_modulus_gpa and reuss_lower_bound_on_youngs_modulus_gpa that aren't known to be sound are left out.", "remarks": ["Cell 1 gave no response to a field. As VASP had left it, its gap in r²SCAN is under 0.25 eV on the spectrum's finer mesh, which is too narrow for a finite field, and its response is left out.", "Cell 2 gave no response to a field. As VASP had left it, its ε∞ was very uneven or far too large, as a level in the gap can make it, and is left out.", "Cell 3 gave no response to a field. As VASP had left it, its gap in r²SCAN is under 0.25 eV, which is too narrow for a finite field.", "Cell 4 gave no response to a field. As VASP had left it, its gap in r²SCAN is under 0.25 eV, which is too narrow for a finite field.", "HSE06's highest filled and lowest empty levels at Γ may be a defect's.", "HSE06's shift is how much further apart it puts the six levels on each side of the gap, on average, than r²SCAN does.", "Tauc's line is fitted to the cells' mean r²SCAN spectrum of independent electrons, raised by HSE06's shift, where α is 100,000 to 400,000 cm⁻¹.", "The cells that have a spectrum have a mean density of 5.655 g/cm³.", "These cells' mean spectrum absorbs at the index's wavelength (α is about 80,000 cm⁻¹), so that figure is the real part."]}, "run_times": ["melt and quench on a learned NEP in LAMMPS, and an anneal on PET-MAD-S 1.6, 6 runs (100 atoms): 681 to 768 s each on 4 vCPUs (Intel Xeon).", "r²SCAN+rVV10 relaxation in our DFT code, 6 runs (100 atoms): 59 to 216 s each on 8 vCPUs (AMD EPYC).", "r²SCAN optical spectrum and HSE06 levels in our DFT code, 6 runs (100 atoms): 113 to 172 s each on 16 vCPUs (AMD EPYC)."]}